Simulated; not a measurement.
{"formula": "Li2ZrN2", "space_group": "P-3m1", "property": "lattice thermal conductivity", "of": {"temperature_K": 300}, "method": {"name": "the phonons' Boltzmann equation with three-phonon, four-phonon and isotope scattering, and wave-like tunnelling between branches, on forces from r²SCAN", "program": "The DFT code, phono3py 4.13 and FourPhonon 1.3, with our own scripts for the force constants", "known_error": "In our test of r²SCAN near 300 K on 44 crystals that are bonded in three dimensions, it lay typically 13% above single crystals' measured values and 50% above polycrystals', and one in ten was off by a factor of 2."}, "notes": ["The conductivity is a mean over directions, for the perfect lattice as it is at 0 K, whether or not that survives to this temperature.", "The force constants were fitted to the forces in 114 randomly displaced supercells, with Born charges found by perturbation theory with r²SCAN.", "The strongest bonds set the cubic forces' share, which says little of a loosely held atom.", "The carriers' medians are weighted by the heat that each mode carries, and that of the free path needn't be the product of the other two. These medians follow whichever modes still carry the heat, so more scattering can raise them.", "The carriers' speed along a direction is only its part that way, and the figures that name no direction are of the mean.", "Branches are counted from the lowest at each wavevector.", "The phonons' mesh has 2,601 wavevectors, and a listed mode's share of the heat is that of all its equivalent wavevectors together. The modes nearest Γ also stand for the longer waves that the mesh misses, so their shares, and those of the lowest frequencies, depend on the mesh.", "Tunnelling between branches is in the conductivity, and is left out of the shares of the heat and of the medians.", "The crystal is taken as perfectly ordered, and any mixing of its elements on one kind of site, as in a solid solution, would usually lower the conductivity, and greatly if their masses differ widely.", "Wavevectors q are in the reciprocal axes of the conventional cell.", "The remaining notes are on the crystal's structure and ground state.", "The gap in r²SCAN is typically 20 to 30% too narrow, by our tests."], "structure": {"cell": {"a": 3.279, "c": 5.428}, "sites": [["Li", "2d", "1/3", "2/3", 0.3842], ["Zr", "1a", 0, 0, 0], ["N", "2d", "1/3", "2/3", 0.777]], "relaxed_in": "r²SCAN", "starting_structure": "a calculated one from the Materials Project"}, "values": {"conductivity_W_per_m_K": 13, "conductivity_by_axis_W_per_m_K": {"a": 16, "b": 16, "c": 8.0}, "isotopically_pure_conductivity_W_per_m_K": 14, "conductivity_in_100_nm_grains_W_per_m_K": 8.7, "conductivity_by_axis_within_one_100_nm_grain_W_per_m_K": {"a": 11, "b": 11, "c": 5.0}, "frequency_below_which_heat_is_carried_in_100_nm_grains_cm-1": {"50%": 155, "90%": 389}, "percent_of_heat_by_the_lowest_three_branches_in_100_nm_grains": 80, "lattice_thermal_diffusivity_mm2_per_s": 4.6, "isochoric_heat_capacity_MJ_per_m3_K": 2.92, "heat_carriers": {"median_free_path_nm": 33, "median_speed_km_per_s": 4.6, "median_lifetime_ps": 6.4, "percent_of_heat_capacity_that_carries_half_the_heat": 1.1}, "heat_carriers_along_the_best_direction": {"median_speed_km_per_s": 4.0, "median_lifetime_ps": 5.8, "percent_of_heat_capacity_that_carries_half_the_heat": 0.71}, "heat_carriers_along_the_worst_direction": {"median_speed_km_per_s": 3.2, "median_lifetime_ps": 11, "percent_of_heat_capacity_that_carries_half_the_heat": 0.3}, "frequency_below_which_heat_is_carried_cm-1": {"50%": 106, "90%": 318}, "percent_of_heat_by_frequency_cm-1": {"0 to 50": 15, "50 to 100": 30, "100 to 150": 18, "150 to 200": 16, "200 to 250": 6, "250 to 300": 3, "300 to 350": 2, "350 to 400": 3, "400 to 450": 3, "over 450": 3}, "percent_of_heat_by_branch": {"1": 18, "2": 32, "3": 37, "4": 3, "5": 2, "6": 1, "7 to 15": 6}, "modes_that_carry_the_most_heat": [{"branch": 3, "at": "q = (1/17, 0, 0)", "equivalent_wavevectors": 6, "frequency_cm-1": 61, "speed_km_per_s": 8.9, "lifetime_ps": 38, "percent_of_heat": 7.6}, {"branch": 2, "at": "q = (1/17, 0, 0)", "equivalent_wavevectors": 6, "frequency_cm-1": 39, "speed_km_per_s": 5.5, "lifetime_ps": 59, "percent_of_heat": 4.6}, {"branch": 3, "at": "q = (0, 1/17, 1/9)", "equivalent_wavevectors": 6, "frequency_cm-1": 81, "speed_km_per_s": 8.0, "lifetime_ps": 24, "percent_of_heat": 3.5}, {"branch": 1, "at": "q = (1/17, 0, 0)", "equivalent_wavevectors": 6, "frequency_cm-1": 33, "speed_km_per_s": 4.9, "lifetime_ps": 43, "percent_of_heat": 2.6}, {"branch": 2, "at": "q = (1/17, 0, 1/9)", "equivalent_wavevectors": 6, "frequency_cm-1": 56, "speed_km_per_s": 5.2, "lifetime_ps": 41, "percent_of_heat": 2.5}, {"branch": 3, "at": "q = (0, 0, 1/9)", "equivalent_wavevectors": 2, "frequency_cm-1": 47, "speed_km_per_s": 6.7, "lifetime_ps": 43, "percent_of_heat": 1.9}, {"branch": 1, "at": "q = (1/17, 0, 1/9)", "equivalent_wavevectors": 6, "frequency_cm-1": 43, "speed_km_per_s": 4.5, "lifetime_ps": 38, "percent_of_heat": 1.8}, {"branch": 3, "at": "q = (1/17, 1/17, 1/9)", "equivalent_wavevectors": 12, "frequency_cm-1": 115, "speed_km_per_s": 7.8, "lifetime_ps": 7.6, "percent_of_heat": 1.7}], "heat_capacity_weighted_anharmonic_linewidth_percent_of_frequency": 2.0, "cubic_forces_at_classical_thermal_displacements_percent_of_harmonic": 13, "four_phonon_percent_of_heat_carrying_phonons_scattering": 7, "tunnelling_percent_of_conductivity": 3}, "ground_state": {"method": "r²SCAN", "program": "dft", "energy_above_hull_meV_per_atom": 0, "magnetic_order": "none"}, "notes_on_the_results": {"notes": ["The conductivity would be 7% higher without four-phonon scattering, and unchanged in the relaxation-time approximation.", "Our own correction for the longest sound waves, which phono3py's mesh samples poorly, gives 12% of the conductivity.", "The grains' walls are taken to scatter every phonon. The conductivity in grains includes 0.36 W/(m K) of tunnelling, which was calculated again with the walls' scattering added to the modes' widths. The values by axis within one grain include tunnelling.", "By the fitted force constants, the lowest optical mode at Γ is 195 cm⁻¹, moving the atoms mostly perpendicular to c, with 48% of its kinetic energy on N, 31% on Zr and 20% on Li; and the lowest mode of the waves that double the cell, at A, is 88 cm⁻¹, moving the atoms mostly perpendicular to c, with 93% of its kinetic energy on Zr. A mode can be low because its atoms are heavy, so these shares needn't show which atom is held most loosely.", "A separate calculation of its harmonic spectrum, by frozen waves, found no imaginary mode at its own wavevectors."]}, "run_times": {"this_property": ["Drawing of randomly displaced supercells: 1 s on 4 vCPUs (AMD EPYC).", "r²SCAN single point, 118 runs: from 5 s (20 atoms, 2×2×2 k-mesh) to 12 s (30 atoms, 3×3×3 k-mesh) on 4 vCPUs (AMD EPYC), summing to 15 min.", "r²SCAN DFPT permittivity and Born charges with their ground state (5 atoms, 320 k-points, further k-points of its own for the field's response): 20 s on 4 vCPUs (AMD EPYC).", "phono3py and FourPhonon, phonon Boltzmann transport with three-phonon scattering and randomly sampled four-phonon processes, after a fit of force constants to given forces (5 atoms, 2,601 three-phonon q-points): 2.4 min on 16 vCPUs (AMD EPYC).", "Together these used 99 vCPU-minutes."]}}